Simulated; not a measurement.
{"formula": "KLiSbBr6", "space_group": "P312", "property": "band gap", "method": {"name": "HSE06, without phonons or spin–orbit coupling, but for the values that name the coupling", "program": "dft", "known_error": "We have no test on such magnets, and in our tests on 44 magnetic insulators of 3d metals HSE06 missed the measured gap by 0.7 eV on average."}, "notes": ["Whether the gap is direct is judged in the zone of the magnetic cell, which is twice as large as the crystal's primitive cell and folds its bands.", "That is with the moments along c, and is only an estimate, since a magnet's band edges may be other states in the two methods.", "The remaining notes are on the crystal's structure and ground state.", "r²SCAN+rVV10 can choose the wrong magnetic order, or give one to a crystal that really has none."], "caution": "The crystal's structure or ground state is in some doubt; see the notes after the results.", "values": {"band_gap_eV": 0.66, "gap_type": "indirect", "least_direct_gap_eV": 0.81, "band_gap_with_spin_orbit_eV": 0.64, "sizes_of_the_largest_moments_within_atomic_spheres_μB": {"Sb": 0.16, "Br": 0.1}}, "structure": {"cell": {"a": 6.956, "c": 7.002}, "sites": [["K", "1a", 0, 0, 0], ["Li", "1d", "1/3", "2/3", 0.5], ["Sb", "1f", "2/3", "1/3", 0.5], ["Br", "6l", 0.3695, 0.0009, 0.7227]], "relaxed_in": "r²SCAN+rVV10", "starting_structure": "a calculated one from the Alexandria database"}, "ground_state": {"method": "r²SCAN+rVV10", "program": "dft", "energy_above_hull_meV_per_atom": 48, "band_gap_eV": 0.23, "band_gap_with_spin_orbit_eV": 0.21, "magnetic_order": "antiferromagnetic", "kind_of_order_is_decided_in_this_method": false}, "notes_on_the_results": {"notes": ["The gap with spin–orbit coupling is HSE06's, less the 0.02 eV that the coupling takes from the gap in r²SCAN+rVV10 on this structure.", "The coupling changes the ground state's gap by at most a third, and on average narrows its direct gaps by under a third of the least one, so the bands are taken not to be inverted by it.", "The remaining notes are on the crystal's structure and ground state.", "The magnetic order is undecided, since the lowest states are too close to rank with confidence.", "The gap depends on the order: in r²SCAN+rVV10 and on the same k-points, another state, with a net moment of 1.0 μB per formula unit, has no gap.", "By the formula's charges, its Sb has a partly filled s shell, so in the real crystal those ions may split into two valences, and have no moments. In our tests the lowest forms of BaBiO₃, SrBiO₃ and BiO₂ had two Bi sites and no moments."]}, "run_times": {"this_property": ["HSE06 single point with band energies, 3 runs (18 atoms, 18 k-points, spin-polarised): from 1.8 min (bands at 3 k-points) to 4.8 min (bands at 21 k-points) on 16 vCPUs (Intel Xeon), summing to 8.6 min."]}}